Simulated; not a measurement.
{"formula": "Cu6GeWS8", "space_group": "P6_3mc", "property": "electronic permittivity and Born charges", "method": {"name": "HSE06 perturbation theory, with the ions held, on the structure from r²SCAN", "program": "dft", "known_error": "In our tests of HSE06 on 19 crystals without moments, the electronic permittivity was typically 2% from the measured one, and at worst 35% too low."}, "notes": ["The indices and the reflectance, at normal incidence, hold well below the gap and above the vibrations, and the polarisability is by Clausius and Mossotti's relation. A single permittivity is a mean over directions, and the single index and the reflectance follow from the mean electronic permittivity. The principal indices are listed lowest first, and the birefringence is their spread.", "Tensors have x along a and y in the plane of a and b, and a Born tensor is that of the atom at its site's listed position, with a row for each direction of the field. An element's sites are numbered in the structure's order.", "The structure's stability wasn't tested in HSE06.", "The values leave out spin–orbit coupling.", "The remaining notes are on the crystal's structure and ground state.", "r²SCAN puts Cu's and Ag's filled d levels too high, so such a compound's gap is typically 0.6 to 1.1 eV too narrow, and can close."], "caution": "Some of these results are doubtful; see the notes after them.", "structure": {"cell": {"a": 7.516, "c": 12.354}, "sites": [["Cu", "6c", 0.1615, 0.8385, 0], ["Cu", "6c", 0.4968, 0.5032, 0.2487], ["Ge", "2a", 0, 0, 0.2471], ["W", "2b", "1/3", "2/3", 0.8762], ["S", "2a", 0, 0, 0.429], ["S", "2b", "1/3", "2/3", 0.6938], ["S", "6c", 0.164, 0.836, 0.1851], ["S", "6c", 0.4969, 0.5031, 0.9363]], "relaxed_in": "r²SCAN", "starting_structure": "a measured one from the Crystallography Open Database"}, "values": {"electronic_permittivity": 6.21, "refractive_index": 2.49, "principal_refractive_indices": [2.483, 2.497, 2.497], "birefringence": 0.014, "reflectance_below_the_gap": 0.183, "electronic_polarisability_Å3_per_formula_unit": 45.8, "electronic_permittivity_tensor": [[6.23, 0, 0], [0, 6.23, 0], [0, 0, 6.17]], "born_charges_e": [{"site": "Cu1", "mean": 0.56, "tensor": [[0.45, -0.09, 0.19], [-0.09, 0.35, -0.11], [0.21, -0.12, 0.88]]}, {"site": "Cu2", "mean": 0.59, "tensor": [[0.54, 0.3, 0.06], [0.3, 0.88, -0.04], [0.05, -0.03, 0.34]]}, {"site": "Ge", "mean": 2.76, "tensor": [[2.89, 0, 0], [0, 2.89, 0], [0, 0, 2.51]]}, {"site": "W", "mean": 1.4, "tensor": [[1.49, 0, 0], [0, 1.49, 0], [0, 0, 1.2]]}, {"site": "S1", "mean": -1.3, "tensor": [[-0.93, 0, 0], [0, -0.93, 0], [0, 0, -2.04]]}, {"site": "S2", "mean": -0.47, "tensor": [[-0.01, 0, 0], [0, -0.01, 0], [0, 0, -1.39]]}, {"site": "S3", "mean": -1.42, "tensor": [[-1.92, 0.57, 0.3], [0.57, -1.26, -0.17], [0.25, -0.15, -1.1]]}, {"site": "S4", "mean": -0.52, "tensor": [[-1.0, 0.57, -0.38], [0.57, -0.35, 0.22], [-0.32, 0.18, -0.22]]}]}, "ground_state": {"method": "r²SCAN", "program": "dft", "energy_above_hull_meV_per_atom": 0, "magnetic_order": "none"}, "notes_on_the_results": {"notes": ["Those differ slightly, which adds to the error of any difference between the runs, and can by itself fail a check.", "The field's k-mesh was a little too coarse. So HSE06's response is corrected by two thirds of the change that r²SCAN shows from that mesh to a converged one, since HSE06's electronic permittivity changed by about that share in our tests. Uncorrected, the mean electronic permittivity is 6.09.", "Where the gap without exact exchange is narrow or closed, as it is here, HSE06's electronic permittivity can be far off."]}, "run_times": {"this_property": ["HSE06 single point (32 atoms, 18 k-points): 80 s on 16 vCPUs (Intel Xeon).", "HSE06 DFPT permittivity and Born charges with their ground state (32 atoms, 18 k-points): 27 min on 32 vCPUs (Intel Xeon).", "r²SCAN DFPT permittivity and Born charges with their ground state (32 atoms, 18 k-points): 5.1 min on 16 vCPUs (Intel Xeon).", "r²SCAN DFPT permittivity and Born charges with their ground state (32 atoms, 48 k-points, further k-points of its own for the field's response): 2.1 min on 16 vCPUs (AMD EPYC).", "Together these used 17 vCPU-hours."]}}